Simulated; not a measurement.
{"formula": "PbZrO3", "space_group": "Imma", "property": "Seebeck coefficient against doping and temperature", "of": {"carriers": "electrons"}, "method": {"name": "Boltzmann equation at a constant relaxation time, on r²SCAN's bands with spin–orbit coupling", "program": "The DFT code and BoltzTraP2 26.3.1", "known_error": "In our only tests with gaps over 1 eV in r²SCAN, on three oxides and TiCoSb, whose gaps reach 2.2 eV, it fell short of all 14 measured coefficients, typically by a third."}, "notes": ["BoltzTraP2 interpolated the bands from 193 k-points that symmetry leaves distinct, and misses further points near the edges by about 1 meV.", "Each mass is that of one parabolic band with as many electrons and the same conductivity or Seebeck coefficient.", "The values without an axis are for grains of all orientations side by side.", "While one sign of carrier conducts, the coefficient depends on how the relaxation time changes with energy, and not on its length. The second set of values has scattering in proportion to the density of states, which in doped crystals missed measurements by more, nearly always falling short, and sometimes had the wrong sign.", "The highest power factor is sought among the dopings of 10¹⁷ to 10²¹ per cm³ that give the coefficient the carriers' own sign, and leave the Fermi level within 0.5 eV of the gap.", "Doping only moves the Fermi level in the static crystal's bands, which is crude at 10²¹ per cm³. Phonon drag and polarons are left out, and whether the crystal can be so doped or so heated isn't calculated.", "The remaining notes are on the crystal's structure and ground state.", "The gap in r²SCAN is typically 20 to 30% too narrow, by our tests.", "With spin–orbit coupling a gap in r²SCAN is usually too narrow, so it needn't be nearer the real one than the gap without."], "caution": "Some of these results are doubtful; see the notes after them.", "structure": {"cell": {"a": 5.857, "b": 8.196, "c": 5.897}, "sites": [["Pb", "4e", 0, 0.25, 0.481], ["Zr", "4a", 0, 0, 0], ["O", "4e", 0, 0.25, 0.9249], ["O", "8g", 0.25, 0.0455, 0.25]], "relaxed_in": "r²SCAN", "starting_structure": "a calculated one from the Open Quantum Materials Database"}, "values": {"net_doping_per_cm3": [1e+18, 1e+19, 1e+20, 1e+21], "seebeck_coefficient_microvolt_per_K": {"300 K": [-369, -182, -55, null], "600 K": [-461, -267, -104, null], "900 K": [-516, -320, -144, null]}, "seebeck_coefficient_with_scattering_by_density_of_states_microvolt_per_K": {"300 K": [-318, -138, -29, null], "600 K": [-407, -215, -62, null], "900 K": [-459, -264, -92, null]}, "seebeck_coefficient_by_axis_microvolt_per_K": {"a": {"300 K": [-368, -181, -53, null], "600 K": [-458, -264, -101, null], "900 K": [-513, -317, -140, null]}, "b": {"300 K": [-369, -182, -55, null], "600 K": [-461, -267, -104, null], "900 K": [-517, -321, -144, null]}, "c": {"300 K": [-370, -183, -56, null], "600 K": [-462, -268, -106, null], "900 K": [-519, -323, -147, null]}}, "conductivity_over_relaxation_time_1e18_per_ohm_m_s": {"300 K": [0.076, 0.75, 6.7, null], "600 K": [0.072, 0.71, 6.5, null], "900 K": [0.067, 0.67, 6.2, null]}, "conductivity_over_relaxation_time_by_axis_1e18_per_ohm_m_s": {"a": {"300 K": [0.061, 0.6, 5.2, null], "600 K": [0.057, 0.56, 5.0, null], "900 K": [0.053, 0.52, 4.8, null]}, "b": {"300 K": [0.12, 1.2, 10, null], "600 K": [0.11, 1.1, 10, null], "900 K": [0.1, 1.0, 9.6, null]}, "c": {"300 K": [0.051, 0.51, 4.6, null], "600 K": [0.049, 0.48, 4.5, null], "900 K": [0.046, 0.46, 4.3, null]}}, "fermi_level_above_the_conduction_band_bottom_eV": {"300 K": [-0.04, 0.03, 0.19, null], "600 K": [-0.15, -0.02, 0.18, null], "900 K": [-0.27, -0.09, 0.15, null]}, "conductivity_mass_in_electron_masses": {"300 K": [0.37, 0.37, 0.42, null], "600 K": [0.39, 0.4, 0.43, null], "900 K": [0.42, 0.42, 0.45, null]}, "seebeck_mass_in_electron_masses": {"300 K": [0.38, 0.38, 0.4, null], "600 K": [0.39, 0.39, 0.4, null], "900 K": [0.4, 0.4, 0.41, null]}, "highest_power_factor_over_relaxation_time_1e10_W_per_m_K2_s": {"300 K": 2.6, "600 K": 7.2, "900 K": 13}, "doping_at_that_power_factor_per_cm3": {"300 K": 2e+19, "600 K": 6e+19, "900 K": 1e+20}, "seebeck_coefficient_at_that_power_factor_microvolt_per_K": {"300 K": -131, "600 K": -135, "900 K": -139}, "gap_of_these_bands_eV": 2.25}, "ground_state": {"method": "r²SCAN", "program": "dft", "energy_above_hull_meV_per_atom": 47, "magnetic_order": "none"}, "notes_on_the_results": {"notes": ["The bands have a gap of 2.25 eV, against a gap of 2.56 eV without spin–orbit coupling.", "Within 0.3 eV of their bottom, the conduction bands have minima at the zone-boundary point k = (0, 1, 0) (one valley). Here k is in the reciprocal axes of the conventional cell. Valleys with a barrier of under 15 meV between them count as one.", "A null Seebeck coefficient at one doping is where the Fermi level would lie over 0.5 eV beyond the gap, which wasn't calculated.", "The remaining notes are on the crystal's structure and ground state.", "Another structure of this formula, a measured one (COD 2003071) in space group Pbam, lies 13 meV per atom below the crystal."]}, "run_times": {"this_property": ["r²SCAN+SOC single point with band energies, 3 runs (10 atoms, 4×4×4 k-mesh): from 8 s (bands at 36 k-points) to 18 s (bands at 131 k-points) on 16 vCPUs, summing to 37 s.", "BoltzTraP2, band interpolation and Boltzmann transport (10 atoms, 8 bands, 193 irreducible k-points): 6 s on 4 vCPUs (Intel Xeon).", "BoltzTraP2, band interpolation and search for valleys (10 atoms, 8 bands, 193 irreducible k-points): 3 s on 4 vCPUs (Intel Xeon).", "Together these used 10 vCPU-minutes."]}}